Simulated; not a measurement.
{"formula": "MgZr4C3", "space_group": "R-3m", "property": "plasma frequency and Fermi velocity", "method": {"name": "r²SCAN", "program": "The DFT code and BoltzTraP2 26.3.1", "known_error": "In our tests on 28 metals, its plasma frequencies missed the measured ones by 13% in the median and were mostly too high, most of all in the magnets Fe and FeSn, at 1.7 and 2.6 times the measured."}, "notes": ["BoltzTraP2 interpolated the bands from 1169 irreducible k-points. The sums over the Fermi surface are at 300 K, without spin–orbit coupling. The plasma frequency is Drude's, unscreened. All electrons are taken to have one mean free path λ, which isn't calculated. Correlations that make electrons heavier are left out."], "values": {"plasma_frequency_eV": 2.64, "rms_fermi_velocity_1e5_m_per_s": 3.92, "resistivity_times_mean_free_path_1e-16_ohm_m2": 29.7, "lowest_plasma_frequency_eV": 2.16, "highest_plasma_frequency_eV": 2.85, "resistivity_times_mean_free_path_along_best_axis_1e-16_ohm_m2": 25.8, "resistivity_times_mean_free_path_along_worst_axis_1e-16_ohm_m2": 42.6}, "structure": {"cell": {"a": 3.342, "c": 39.792}, "sites": [["Mg", "3a", 0, 0, 0], ["Zr", "6c", 0, 0, 0.1338], ["Zr", "6c", 0, 0, 0.4011], ["C", "3b", 0, 0, 0.5], ["C", "6c", 0, 0, 0.2367]], "relaxed_in": "r²SCAN", "starting_structure": "a calculated one, made by putting other elements into a structure from the Materials Project or the Crystallography Open Database and relaxing it with the learned potential PET-OMat"}, "ground_state": {"method": "r²SCAN", "program": "dft", "energy_above_hull_meV_per_atom": 16, "magnetic_order": "none"}, "notes_on_the_results": {"notes": ["The plasma frequency is 2.85 eV in the ab plane and 2.16 along c, with a root mean square of 2.64. On their own k-mesh, these sums have 0.28 states per eV and atom at the Fermi level.", "The resistivity times λ is 25.8 × 10⁻¹⁶ Ω m² in the ab plane and 42.6 along c, with a harmonic mean of 29.7."]}, "run_times": {"this_property": ["r²SCAN single point with band energies, 7 runs (8 atoms, 361 k-points): from 6 s (bands at 72 k-points) to 50 s (bands at 1,169 k-points) on 4 vCPUs, summing to 2.9 min.", "BoltzTraP2, band interpolation and Boltzmann transport, 4 runs (8 atoms, 3 bands): from 3 s (72 irreducible k-points) to 7 s (1,169 irreducible k-points) on 4 vCPUs (AMD EPYC), summing to 16 s.", "Together these used 13 vCPU-minutes."]}}